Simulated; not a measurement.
{"formula": "Bi2Te2O5(TeO3)2", "space_group": "P2_1/c", "property": "point defect", "of": {"defect": "interstitial O"}, "method": {"name": "HSE06 supercell at one k-point, with the atoms held where r²SCAN left them after a search in PBEsol, and corrected for its size", "program": "VASP 6.6.1, with our DFT code for the band gap and the permittivities, and pydefect 0.10.1 for the correction", "known_error": "This sort of defect wasn't checked systematically, but donors' levels deeper than 0.1 eV were 0.3 eV from measured ones on average, and anion vacancies' 0.5 eV."}, "notes": ["Charges from 0 to −2 were calculated, in a supercell of 136 atoms whose images lie 10.7 Å apart. There, at one mean-value k-point, away from Γ, VASP relaxed nine defect structures with PBEsol, and then, with r²SCAN, the best at each charge that the defect held. A relaxation stops, often at its first step in the second functional, once it is predicted to gain under 4 meV more in the first or 8 meV in the second, and that gain is counted. One that runs out of steps may have up to 50 meV left. The size correction (after Kumagai and Oba) uses a static permittivity of 25 to 30 by axis.", "Only its likeliest places were calculated, so a lower one may have been missed. Only the nearest neighbours are listed, so longer bonds may be left out.", "In such a compound of Bi, HSE06's gap may be too wide as well as too narrow, and the levels' depths err with it.", "The remaining notes are on the crystal's structure and ground state.", "Without spin–orbit coupling, the gap in r²SCAN of a compound of Pb, Bi or Po can be far wider than the real one, as it is in PbTe and Bi₂Te₃.", "With spin–orbit coupling a gap in r²SCAN is usually too narrow, so it needn't be nearer the real one than the gap without."], "caution": "Some of these results are doubtful; see the notes after them.", "structure": {"cell": {"a": 7.019, "b": 8.015, "c": 19.64, "beta": 105.76}, "sites": [["Bi", "4e", 0.143, 0.1183, 0.0778], ["Bi", "4e", 0.347, 0.6106, 0.915], ["Te", "4e", 0.0351, 0.1643, 0.2542], ["Te", "4e", 0.1827, 0.6431, 0.0722], ["Te", "4e", 0.3395, 0.1197, 0.926], ["Te", "4e", 0.4874, 0.0846, 0.7424], ["O", "4e", 0.0571, 0.6762, 0.9702], ["O", "4e", 0.0637, 0.6466, 0.3444], ["O", "4e", 0.0991, 0.0717, 0.958], ["O", "4e", 0.2062, 0.5226, 0.7666], ["O", "4e", 0.2077, 0.154, 0.7493], ["O", "4e", 0.2439, 0.169, 0.3925], ["O", "4e", 0.321, 0.6544, 0.5836], ["O", "4e", 0.3673, 0.519, 0.0373], ["O", "4e", 0.3856, 0.6033, 0.1885], ["O", "4e", 0.4616, 0.1724, 0.0218], ["O", "4e", 0.4765, 0.224, 0.6649]], "relaxed_in": "r²SCAN", "starting_structure": "a measured one from the Crystallography Open Database"}, "values": {"host_band_gap_eV": 4.07, "stable_charges": [0, -2], "further_charges_may_be_stable": true, "transition_levels": [{"charges": "0/-2", "above_valence_band_eV": 1.73, "below_conduction_band_eV": 2.33}]}, "ground_state": {"method": "r²SCAN", "program": "our DFT code", "energy_above_hull_meV_per_atom": 0, "magnetic_order": "none"}, "notes_on_the_results": {"notes": ["VASP then ran HSE06 on three of the defect's structures and on the perfect cell, with the atoms held. Those are the states that were stable in r²SCAN or might become so, and the hybrid hasn't tested any other charge. The valence-band top is the perfect cell's highest level, moved by r²SCAN's step from its k-point to the true top, and the gap of 4.1 eV is HSE06's by our DFT code. These values leave out spin–orbit coupling, which narrows the ground state's gap by 0.27 eV.", "As the Fermi level rises through the gap, the defect's charge goes from 0 to −2. (0/−2) lies 1.73 eV above the valence-band top and 2.33 eV below the conduction-band bottom. It takes more than one electron at once (negative U), and there the charge −1 lies 0.37 eV higher. No positive state was found to be stable in the gap.", "Counting from the valence-band top, the study from r²SCAN's energies, in the same gap, has (0/−2) at 1.72 eV.", "At a charge of −2, it has 2 Te at 1.88 to 2.28 Å, and 2 O atoms have moved 0.8 Å off their sites. At a charge of 0, it has 1 Te at 1.80 Å, and one O atom has moved 1.0 Å away from it.", "No run was made at a positive charge, since the search stops where PBEsol shows no level of the defect's own for more holes, so such a state isn't ruled out. Not every starting structure settled in the search for a distortion that traps a hole at a charge of −2, so a lower state at a charge of −1 may have been missed.", "The remaining notes are on the crystal's structure and ground state.", "The ground state's band edges weren't searched for again with spin–orbit coupling, so its gap with that may be too wide."]}, "run_times": {"this_property": ["Our DFT code, r²SCAN single point (68 atoms, 12 k-points): 15 s on 16 vCPUs (AMD EPYC).", "Our DFT code, HSE06 single point with band energies (68 atoms, 4 k-points, bands at 3 k-points): 6.6 min on 32 vCPUs (AMD EPYC).", "Our DFT code, r²SCAN single point with band energies (68 atoms, 24 k-points, bands at 4 k-points): 29 s on 16 vCPUs (AMD EPYC).", "Our DFT code, r²SCAN DFPT Γ-point phonons, permittivity and Born charges with their ground state (68 atoms, 12 k-points, further k-points of its own for the field's response): 11 min on 16 vCPUs (AMD EPYC).", "Our DFT code, r²SCAN DFPT Γ-point phonons with their ground state (68 atoms, 40 k-points): 42 min on 16 vCPUs (AMD EPYC).", "pydefect, finite-size charge corrections, 15 runs: 2 to 13 s each on 4 vCPUs, summing to 66 s.", "Its runs, timed or not, include those on the perfect crystal, and the semilocal search for the defect's structures."]}}